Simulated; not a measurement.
{"material": "ZrIr₃ on InAlAs₂(001)", "family": "metallic compounds on III–V and II–VI semiconductors", "design": {"semiconductor": "InAlAs2", "face": "(001)", "contact": "ZrIr3"}, "name": "ZrIr₃ on InAlAs₂(001)", "semiconductor": "InAlAs2", "semiconductor_face": "(001)", "contact": "ZrIr3", "contact_structure": "relaxed from COD 1523584", "contact_space_group": "Pm-3m", "spin": "none, so any magnetic order is left out", "terminating_element": null, "segregated_element": null, "method": "Periodic cells of alternating semiconductor and contact, each with two interfaces and its own orientation of the contact, which takes the strain. The learned potential PET-MAD chose each cell's endings and arrangement. Our DFT code then relaxed all but the semiconductor's middle in r²SCAN (PAW, 480 eV). A barrier joins r²SCAN's Fermi level to the bulk's HSE06 band edges through the electrostatic potential in that middle, with spin–orbit coupling in the valence edge. It and the interface energy are means of the cell's two interfaces. The interface energy is against the bulk semiconductor and the strained contact, whose strain energy is the learned potential's, at the chemical potentials given, which are in the middle of any range that is left free, and against the pure element for any added atoms. That with no reservoir has each cell at the potentials that favour it least, of those that the two crystals allow with the difference between the two mixed elements held as given. A relaxation has settled once its forces are under 0.12 eV/Å and the next step promises under 0.03 eV, or once they are under 0.35 eV/Å and two steps have gained under 0.03 eV.", "check_against_measurements": {"summary": "This method failed its comparison with measurements on such contacts. Against 47 published barriers of cleanly laid contacts on III–V crystals, nearly all pure metals and two on an antimony-covered face, it was 0.30 eV off (root mean square), and 0.19 eV too low on average. The difference between two contacts on one crystal was 0.22 eV off, which is worse than the 0.17 eV of predicting none, though the difference between two semiconductors under one metal did beat that. These compounds, the ordered alloys and interface energies are unchecked. So these values are this method's, and aren't known to be a real contact's.", "properties": {}}, "notes": ["arsenic's chemical potential is against its layers as r²SCAN relaxed them, which lie much further apart than in grey arsenic", "every interface is clean and at 0 K; the search lets the outer 3 to 4 Å of each crystal mix, which for a reactive metal can take up most or all of the contact, as that may be only 11 Å thick", "the search is short and can miss the lowest arrangement, and the barriers have no image lowering or band bending", "the k-mesh is shifted to leave out the zone's centre, so states at a band's very edge aren't sampled; a negative barrier means that the Fermi level lies in the band, and its size is rough", "VASP supplied the band edges' small steps from the k-mesh to the true extrema, and the spin–orbit shift", "the two mixed elements' chemical potentials differ as the energies of formation of InAs and AlAs do, or as nearly as the contact allows", "InAlAs₂ is an ordered crystal, which stands for the alloy with equal parts"], "caution": "Some of these results are doubtful; see the notes after them.", "electron_barrier_eV": 0.69, "hole_barrier_eV": 0.67, "hse06_band_gap_eV": 1.36, "interface_energy_J_per_m2": 0.78, "interface_energy_with_no_reservoir_J_per_m2": 1.04, "values_are": "means over the cells", "cells_without_a_result": 0, "barrier_standard_error_eV": 0.14, "barrier_standard_error_is": "from the difference between a cell's two interfaces", "chemical_potentials_against_the_elements_eV": {"In": -0.37, "Al": -0.85, "As": -0.37, "Zr": -1.61, "Ir": -0.54}, "cells": [{"contact_face": "(110)", "contact_strains_percent": [5.1, -0.9], "area_angstrom2": 69.1, "formula": "Al16As33In16Ir41Zr15", "electron_barrier_eV": 0.53, "hole_barrier_eV": 0.83, "interface_energy_J_per_m2": 0.8, "rough_electron_barriers_at_the_semiconductors_upper_and_lower_faces_from_the_field_in_its_middle_eV": [0.83, 0.23], "depth_of_the_deepest_atom_whose_bonding_differs_from_the_bulks_angstrom": 4.3, "k_mesh": [4, 2, 1], "largest_force_eV_per_angstrom": 0.119, "relaxation_settled": true, "thickest_mixed_layer_angstrom": 0.5, "contact_atoms": 56, "contact_atoms_over_3.6_angstrom_from_the_semiconductors": 30, "structure_from_the_learned_potential": {"lattice_angstrom": [[4.156, 4.156, 0.0], [-8.311, 8.311, 0.0], [3.244, 0.601, 36.358]], "species": ["Zr", "Zr", "Zr", "Ir", "Ir", "Ir", "Ir", "Ir", "Ir", "Ir", "Ir", "Ir", "Zr", "Zr", "Zr", "Ir", "Ir", "Ir", "As", "Al", "As", "As", "As", "As", "In", "In", "In", "In", "As", "As", "As", "As", "Al", "Al", "Al", "Al", "As", "As", "As", "As", "In", "In", "In", "In", "As", "As", "As", "As", "Al", "Al", "Al", "Al", "As", "As", "As", "As", "In", "In", "In", "In", "As", "As", "As", "As", "Al", "Al", "Al", "Al", "As", "As", "As", "As", "In", "In", "In", "In", "As", "As", "As", "Al", "Ir", "Ir", "As", "Al", "Al", "Ir", "Ir", "Zr", "Zr", "Ir", "Zr", "Ir", "Ir", "Ir", "Ir", "Ir", "Ir", "Ir", "Ir", "Zr", "Zr", "Ir", "Zr", "Ir", "Ir", "Ir", "Ir", "Ir", "Ir", "Zr", "Zr", "Zr", "Ir", "Ir", "Ir", "Ir", "Ir", "Ir", "Ir", "Ir", "Ir"], "cartesian_positions_angstrom": [[-3.94, 6.686, -16.408], [-1.143, 3.885, -16.402], [-6.692, 9.436, -16.352], [-1.852, 8.771, -16.373], [0.944, 5.961, -16.357], [-4.616, 11.515, -16.339], [-1.479, 6.368, -15.046], [-3.574, 4.245, -15.015], [-4.243, 9.118, -14.958], [-6.37, 6.994, -14.958], [1.28, 3.554, -14.946], [-0.83, 1.445, -14.939], [-1.79, 8.718, -13.736], [-4.631, 11.499, -13.699], [0.895, 6.032, -13.713], [-3.906, 6.661, -13.545], [-1.18, 3.951, -13.554], [-6.7, 9.376, -13.198], [-1.654, 6.155, -12.441], [-0.641, 1.768, -12.476], [-4.294, 8.912, -12.423], [-6.145, 7.077, -12.393], [1.131, 3.606, -12.343], [-3.456, 4.374, -12.353], [1.995, 6.141, -10.271], [-6.354, 10.096, -10.392], [-2.082, 9.806, -10.065], [-2.035, 6.982, -9.92], [-4.269, 10.413, -8.731], [-0.024, 2.055, -8.643], [-4.16, 6.274, -8.582], [0.062, 6.238, -8.558], [0.07, 8.352, -7.218], [-4.22, 8.363, -7.264], [-0.029, -0.007, -7.284], [0.038, 4.12, -7.251], [-2.083, 8.321, -5.948], [-6.276, 8.308, -5.912], [2.091, 4.149, -5.905], [-2.024, 4.156, -5.896], [-2.078, 6.233, -4.298], [-6.233, 6.233, -4.298], [2.078, 2.078, -4.298], [2.078, 6.233, -4.298], [0.0, 6.233, -2.695], [-4.156, 6.233, -2.695], [-4.156, 10.389, -2.695], [0.0, 2.078, -2.695], [0.0, 8.311, -1.348], [-4.156, 8.311, -1.348], [0.0, 0.0, -1.348], [0.0, 4.156, -1.348], [-2.078, 8.311, 0.0], [-6.233, 8.311, 0.0], [2.078, 4.156, 0.0], [-2.078, 4.156, 0.0], [-2.078, 6.233, 1.603], [-6.233, 6.233, 1.603], [2.078, 2.078, 1.603], [2.078, 6.233, 1.603], [0.0, 6.233, 3.206], [-4.156, 6.233, 3.206], [-4.156, 10.389, 3.206], [0.0, 2.078, 3.206], [0.0, 8.311, 4.554], [-4.156, 8.311, 4.554], [0.0, 0.0, 4.554], [0.0, 4.156, 4.554], [-2.07, 8.254, 5.843], [-6.264, 8.253, 5.927], [2.105, 4.13, 5.948], [-2.086, 4.089, 5.915], [-6.073, 10.317, 7.53], [-2.23, 10.271, 7.523], [-2.128, 6.164, 7.51], [2.096, 6.19, 7.596], [0.082, 3.048, 9.08], [-0.329, 7.408, 9.115], [-4.217, 6.668, 9.159], [-4.047, 9.177, 9.329], [-2.298, 2.724, 10.19], [-5.994, 10.46, 10.208], [-4.177, 12.164, 10.439], [0.124, 5.098, 10.452], [-1.56, 9.212, 10.558], [-0.602, 7.214, 11.591], [-3.525, 10.085, 11.626], [-2.774, 5.236, 11.618], [-5.508, 7.995, 11.669], [2.149, 4.515, 11.753], [0.033, 2.394, 11.801], [-3.055, 7.632, 12.997], [-2.399, 2.81, 13.006], [-5.163, 5.559, 13.013], [-0.393, 4.809, 13.03], [-5.888, 10.37, 13.052], [-7.88, 8.317, 13.096], [-2.768, 5.198, 14.379], [-5.509, 7.948, 14.404], [2.083, 4.514, 14.458], [-3.455, 10.028, 14.456], [0.011, 2.42, 14.476], [-0.665, 7.264, 14.448], [-2.408, 2.78, 15.815], [-5.178, 5.539, 15.816], [-7.937, 8.307, 15.837], [-0.34, 4.84, 15.822], [-3.097, 7.61, 15.806], [-5.867, 10.389, 15.829], [-2.76, 5.199, 17.186], [-5.522, 7.966, 17.197], [0.018, 2.419, 17.222], [-0.675, 7.271, 17.205], [-3.441, 10.04, 17.223], [2.095, 4.502, 17.212], [-0.33, 4.851, 18.602], [-3.109, 7.627, 18.602], [-5.85, 10.379, 18.609], [-2.411, 2.775, 18.596], [-5.192, 5.541, 18.6], [-7.944, 8.286, 18.623]]}, "structure_relaxed_in_r2scan": {"lattice_angstrom": [[4.156, 4.156, 0.0], [-8.311, 8.311, 0.0], [3.238, 0.588, 36.363]], "species": ["Zr", "Zr", "Zr", "Ir", "Ir", "Ir", "Ir", "Ir", "Ir", "Ir", "Ir", "Ir", "Zr", "Zr", "Zr", "Ir", "Ir", "Ir", "As", "Al", "As", "As", "As", "As", "In", "In", "In", "In", "As", "As", "As", "As", "Al", "Al", "Al", "Al", "As", "As", "As", "As", "In", "In", "In", "In", "As", "As", "As", "As", "Al", "Al", "Al", "Al", "As", "As", "As", "As", "In", "In", "In", "In", "As", "As", "As", "As", "Al", "Al", "Al", "Al", "As", "As", "As", "As", "In", "In", "In", "In", "As", "As", "As", "Al", "Ir", "Ir", "As", "Al", "Al", "Ir", "Ir", "Zr", "Zr", "Ir", "Zr", "Ir", "Ir", "Ir", "Ir", "Ir", "Ir", "Ir", "Ir", "Zr", "Zr", "Ir", "Zr", "Ir", "Ir", "Ir", "Ir", "Ir", "Ir", "Zr", "Zr", "Zr", "Ir", "Ir", "Ir", "Ir", "Ir", "Ir", "Ir", "Ir", "Ir"], "cartesian_positions_angstrom": [[-3.929, 6.684, -16.415], [-1.142, 3.894, -16.419], [-6.683, 9.447, -16.374], [-1.844, 8.772, -16.365], [0.944, 5.976, -16.352], [-4.61, 11.52, -16.343], [-1.494, 6.354, -15.022], [-3.552, 4.252, -14.984], [-4.24, 9.093, -14.957], [-6.341, 7.016, -14.963], [1.258, 3.566, -14.966], [-0.809, 1.479, -14.922], [-1.798, 8.732, -13.743], [-4.646, 11.508, -13.734], [0.925, 6.019, -13.709], [-3.909, 6.669, -13.536], [-1.151, 3.951, -13.564], [-6.708, 9.365, -13.142], [-1.631, 6.174, -12.459], [-0.631, 1.762, -12.45], [-4.296, 8.928, -12.437], [-6.194, 7.064, -12.394], [1.164, 3.602, -12.339], [-3.437, 4.38, -12.387], [1.986, 6.132, -10.271], [-6.394, 10.09, -10.386], [-2.085, 9.797, -10.037], [-2.047, 6.983, -9.927], [-4.295, 10.402, -8.722], [-0.047, 2.043, -8.621], [-4.156, 6.267, -8.562], [0.044, 6.227, -8.544], [0.066, 8.339, -7.216], [-4.224, 8.356, -7.258], [-0.041, -0.021, -7.282], [0.031, 4.114, -7.248], [-2.086, 8.326, -5.934], [-6.283, 8.303, -5.911], [2.083, 4.151, -5.897], [-2.031, 4.155, -5.888], [-2.078, 6.233, -4.298], [-6.233, 6.233, -4.298], [2.078, 2.078, -4.298], [2.078, 6.233, -4.298], [0.0, 6.233, -2.695], [-4.156, 6.233, -2.695], [-4.156, 10.389, -2.695], [0.0, 2.078, -2.695], [0.0, 8.311, -1.348], [-4.156, 8.311, -1.348], [0.0, 0.0, -1.348], [0.0, 4.156, -1.348], [-2.078, 8.311, 0.0], [-6.233, 8.311, 0.0], [2.078, 4.156, 0.0], [-2.078, 4.156, 0.0], [-2.078, 6.233, 1.603], [-6.233, 6.233, 1.603], [2.078, 2.078, 1.603], [2.078, 6.233, 1.603], [0.0, 6.233, 3.206], [-4.156, 6.233, 3.206], [-4.156, 10.389, 3.206], [0.0, 2.078, 3.206], [0.0, 8.311, 4.554], [-4.156, 8.311, 4.554], [0.0, 0.0, 4.554], [0.0, 4.156, 4.554], [-2.064, 8.267, 5.822], [-6.259, 8.244, 5.912], [2.099, 4.129, 5.948], [-2.083, 4.122, 5.91], [-6.033, 10.309, 7.516], [-2.226, 10.274, 7.534], [-2.119, 6.218, 7.515], [2.106, 6.215, 7.566], [0.066, 3.039, 9.057], [-0.306, 7.472, 9.117], [-4.226, 6.691, 9.148], [-4.041, 9.196, 9.33], [-2.321, 2.723, 10.164], [-5.982, 10.51, 10.182], [-4.168, 12.177, 10.561], [0.1, 5.097, 10.451], [-1.575, 9.171, 10.62], [-0.606, 7.179, 11.619], [-3.532, 10.084, 11.646], [-2.779, 5.221, 11.641], [-5.49, 7.991, 11.682], [2.113, 4.518, 11.779], [0.02, 2.397, 11.791], [-3.045, 7.622, 12.984], [-2.405, 2.797, 13.003], [-5.161, 5.566, 13.024], [-0.373, 4.798, 13.05], [-5.883, 10.377, 13.049], [-7.881, 8.321, 13.092], [-2.767, 5.201, 14.407], [-5.516, 7.945, 14.423], [2.092, 4.504, 14.469], [-3.449, 10.012, 14.457], [0.01, 2.413, 14.49], [-0.665, 7.273, 14.451], [-2.408, 2.777, 15.819], [-5.182, 5.543, 15.819], [-7.942, 8.291, 15.845], [-0.341, 4.835, 15.827], [-3.095, 7.607, 15.802], [-5.859, 10.383, 15.833], [-2.76, 5.199, 17.199], [-5.512, 7.962, 17.209], [0.019, 2.408, 17.226], [-0.669, 7.276, 17.206], [-3.437, 10.038, 17.217], [2.086, 4.496, 17.213], [-0.32, 4.86, 18.604], [-3.086, 7.637, 18.604], [-5.845, 10.391, 18.607], [-2.423, 2.758, 18.598], [-5.206, 5.517, 18.601], [-7.954, 8.273, 18.62]]}}, {"contact_face": "(111)", "contact_strains_percent": [5.1, 1.1], "area_angstrom2": 86.3, "formula": "Al20As44In22Ir54Zr18", "electron_barrier_eV": 0.83, "hole_barrier_eV": 0.53, "interface_energy_J_per_m2": 1.01, "rough_electron_barriers_at_the_semiconductors_upper_and_lower_faces_from_the_field_in_its_middle_eV": [0.78, 0.88], "k_mesh": [6, 2, 1], "largest_force_eV_per_angstrom": 0.049, "relaxation_settled": true, "thickest_mixed_layer_angstrom": 0.0, "contact_atoms": 72, "contact_atoms_over_3.6_angstrom_from_the_semiconductors": 48, "structure_from_the_learned_potential": {"lattice_angstrom": [[4.156, 4.156, 0.0], [-12.467, 8.311, 0.0], [-3.441, 4.751, 38.804]], "species": ["Zr", "Zr", "Ir", "Zr", "Ir", "Ir", "Ir", "Ir", "Ir", "Ir", "Ir", "Ir", "Ir", "Ir", "Zr", "Zr", "Ir", "Ir", "Ir", "Zr", "Ir", "Ir", "Ir", "Ir", "As", "As", "As", "As", "As", "In", "In", "In", "In", "In", "As", "As", "As", "As", "As", "In", "Al", "Al", "Al", "Al", "Al", "As", "As", "As", "As", "As", "In", "In", "In", "In", "In", "As", "As", "As", "As", "As", "Al", "Al", "Al", "Al", "Al", "As", "As", "As", "As", "As", "In", "In", "In", "In", "In", "As", "As", "As", "As", "As", "Al", "Al", "Al", "Al", "Al", "As", "As", "As", "As", "As", "In", "In", "In", "In", "In", "As", "As", "As", "As", "As", "Al", "In", "Al", "Al", "As", "As", "Al", "As", "As", "Al", "Ir", "Ir", "Ir", "Ir", "Ir", "Zr", "Ir", "Zr", "Zr", "Ir", "Ir", "Ir", "Ir", "Ir", "Ir", "Ir", "Ir", "Ir", "Ir", "Ir", "Zr", "Ir", "Zr", "Zr", "Zr", "Zr", "Zr", "Ir", "Ir", "Ir", "Ir", "Ir", "Ir", "Ir", "Ir", "Ir", "Zr", "Zr", "Zr", "Ir", "Ir", "Ir", "Ir", "Ir", "Ir", "Ir", "Ir", "Ir"], "cartesian_positions_angstrom": [[-9.103, 9.586, -16.477], [-2.203, 2.691, -16.408], [-11.2, 7.51, -16.425], [-3.586, 8.204, -16.404], [0.588, 2.013, -16.399], [-0.111, 4.747, -16.384], [-4.951, 3.387, -16.4], [2.624, 4.043, -16.39], [-2.896, 5.433, -16.391], [-6.347, 8.931, -16.384], [-5.645, 6.144, -16.378], [-8.444, 6.832, -16.38], [-10.813, 9.12, -14.169], [-8.675, 11.249, -14.122], [-4.48, 4.954, -14.252], [1.03, 3.605, -14.213], [-2.363, 6.996, -14.134], [0.31, 6.346, -14.1], [-1.001, 1.479, -14.11], [-10.024, 6.408, -14.204], [-7.976, 8.414, -14.104], [-1.693, 4.347, -14.064], [-5.27, 7.728, -14.076], [-7.286, 5.66, -14.159], [-9.313, 9.634, -12.381], [-2.197, 2.687, -12.396], [-3.54, 8.117, -12.369], [-12.283, 8.584, -12.293], [-6.556, 8.854, -12.101], [-1.175, 5.947, -11.819], [-6.118, 6.26, -11.846], [-6.244, 11.146, -10.436], [2.199, 2.66, -10.07], [-2.077, 1.428, -9.988], [-3.658, 6.258, -8.587], [-0.262, 6.213, -8.919], [-8.544, 6.216, -8.486], [-8.161, 10.412, -8.59], [0.061, 2.038, -8.608], [-6.104, 6.17, -9.159], [-8.326, 8.344, -7.22], [-4.114, 4.132, -7.37], [-4.14, 8.226, -7.164], [0.015, -0.015, -7.208], [-0.088, 4.195, -7.375], [-10.386, 8.328, -5.867], [-6.168, 4.163, -5.911], [-6.247, 8.298, -5.877], [2.018, 4.176, -5.959], [-2.094, 4.128, -5.928], [-6.233, 10.389, -4.298], [-2.078, 6.233, -4.298], [-6.233, 6.233, -4.298], [-10.389, 10.389, -4.298], [-2.078, 2.078, -4.298], [-8.311, 6.233, -2.695], [0.0, 6.233, -2.695], [-4.156, 6.233, -2.695], [-8.311, 10.389, -2.695], [0.0, 2.078, -2.695], [-8.311, 8.311, -1.348], [-4.156, 4.156, -1.348], [-4.156, 8.311, -1.348], [0.0, 0.0, -1.348], [0.0, 4.156, -1.348], [-10.389, 8.311, 0.0], [-6.233, 4.156, 0.0], [-6.233, 8.311, 0.0], [2.078, 4.156, 0.0], [-2.078, 4.156, 0.0], [-6.233, 10.389, 1.603], [-2.078, 6.233, 1.603], [-6.233, 6.233, 1.603], [-10.389, 10.389, 1.603], [-2.078, 2.078, 1.603], [-8.311, 6.233, 3.206], [0.0, 6.233, 3.206], [-4.156, 6.233, 3.206], [-8.311, 10.389, 3.206], [0.0, 2.078, 3.206], [-8.311, 8.311, 4.554], [-4.156, 4.156, 4.554], [-4.156, 8.311, 4.554], [0.0, 0.0, 4.554], [0.0, 4.156, 4.554], [-10.384, 8.173, 5.901], [-6.22, 4.272, 5.88], [-6.257, 8.327, 5.931], [2.078, 4.064, 5.953], [-2.079, 4.156, 5.864], [-1.993, 6.297, 7.342], [-2.091, 2.076, 7.441], [-10.373, 10.178, 7.528], [-6.464, 6.301, 7.602], [-6.148, 10.33, 7.671], [-4.103, 6.524, 8.792], [-0.042, 2.057, 9.017], [-0.01, 6.282, 9.094], [-8.324, 10.32, 9.18], [-8.377, 6.421, 9.45], [-3.921, 4.441, 9.868], [2.987, 4.163, 10.378], [-3.909, 8.355, 10.42], [0.304, 3.053, 11.227], [-2.092, 3.776, 11.36], [-5.818, 4.32, 11.392], [-8.047, 9.704, 11.508], [-10.981, 8.732, 11.628], [-5.911, 7.513, 11.646], [-0.083, 6.067, 11.614], [-4.069, 7.951, 13.294], [0.12, 1.688, 13.309], [-6.207, 5.786, 13.318], [-0.6, 4.384, 13.314], [-7.529, 11.347, 13.375], [-8.932, 6.538, 13.427], [-2.58, 2.41, 13.381], [-3.408, 5.176, 13.45], [2.214, 3.799, 13.449], [-1.385, 7.226, 13.421], [-6.893, 8.671, 13.445], [-9.537, 9.33, 13.449], [-7.75, 5.406, 15.608], [0.574, 3.314, 15.606], [-1.514, 1.215, 15.621], [-2.917, 6.738, 15.632], [-6.329, 10.265, 15.647], [-2.219, 4.004, 15.63], [-8.46, 8.11, 15.656], [-4.982, 4.689, 15.641], [-0.114, 6.062, 15.632], [-9.145, 10.949, 15.675], [-5.64, 7.477, 15.65], [-11.224, 8.86, 15.685], [-7.976, 9.756, 17.917], [-2.447, 8.372, 17.906], [-1.041, 2.832, 17.89], [1.722, 2.145, 17.903], [-5.207, 9.064, 17.892], [-3.82, 3.523, 17.88], [-10.057, 7.686, 17.914], [-4.527, 6.293, 17.899], [1.032, 4.904, 17.886], [3.812, 4.223, 17.914], [-7.267, 6.987, 17.891], [-1.735, 5.604, 17.88], [-8.879, 6.516, 20.126], [-3.348, 5.131, 20.123], [2.191, 3.747, 20.144], [-7.496, 11.361, 20.165], [-6.115, 5.822, 20.162], [-0.575, 4.431, 20.134], [-6.799, 8.586, 20.153], [-1.268, 7.207, 20.138], [0.117, 1.666, 20.163], [-9.576, 9.29, 20.165], [-4.04, 7.9, 20.156], [-2.641, 2.357, 20.134]]}, "structure_relaxed_in_r2scan": {"lattice_angstrom": [[4.156, 4.156, 0.0], [-12.467, 8.311, 0.0], [-3.399, 4.699, 38.746]], "species": ["Zr", "Zr", "Ir", "Zr", "Ir", "Ir", "Ir", "Ir", "Ir", "Ir", "Ir", "Ir", "Ir", "Ir", "Zr", "Zr", "Ir", "Ir", "Ir", "Zr", "Ir", "Ir", "Ir", "Ir", "As", "As", "As", "As", "As", "In", "In", "In", "In", "In", "As", "As", "As", "As", "As", "In", "Al", "Al", "Al", "Al", "Al", "As", "As", "As", "As", "As", "In", "In", "In", "In", "In", "As", "As", "As", "As", "As", "Al", "Al", "Al", "Al", "Al", "As", "As", "As", "As", "As", "In", "In", "In", "In", "In", "As", "As", "As", "As", "As", "Al", "Al", "Al", "Al", "Al", "As", "As", "As", "As", "As", "In", "In", "In", "In", "In", "As", "As", "As", "As", "As", "Al", "In", "Al", "Al", "As", "As", "Al", "As", "As", "Al", "Ir", "Ir", "Ir", "Ir", "Ir", "Zr", "Ir", "Zr", "Zr", "Ir", "Ir", "Ir", "Ir", "Ir", "Ir", "Ir", "Ir", "Ir", "Ir", "Ir", "Zr", "Ir", "Zr", "Zr", "Zr", "Zr", "Zr", "Ir", "Ir", "Ir", "Ir", "Ir", "Ir", "Ir", "Ir", "Ir", "Zr", "Zr", "Zr", "Ir", "Ir", "Ir", "Ir", "Ir", "Ir", "Ir", "Ir", "Ir"], "cartesian_positions_angstrom": [[-9.133, 9.592, -16.43], [-2.229, 2.697, -16.366], [-11.21, 7.502, -16.414], [-3.619, 8.207, -16.378], [0.558, 2.032, -16.382], [-0.13, 4.746, -16.366], [-4.978, 3.403, -16.372], [2.6, 4.063, -16.374], [-2.941, 5.434, -16.366], [-6.372, 8.956, -16.349], [-5.679, 6.136, -16.362], [-8.472, 6.843, -16.368], [-10.853, 9.105, -14.195], [-8.66, 11.282, -14.162], [-4.489, 4.942, -14.229], [1.039, 3.594, -14.204], [-2.391, 6.997, -14.167], [0.281, 6.336, -14.094], [-1.004, 1.48, -14.125], [-10.008, 6.414, -14.176], [-7.987, 8.41, -14.099], [-1.708, 4.34, -14.057], [-5.274, 7.728, -14.084], [-7.301, 5.663, -14.172], [-9.358, 9.707, -12.45], [-2.214, 2.656, -12.413], [-3.547, 8.148, -12.386], [-12.289, 8.579, -12.292], [-6.558, 8.824, -12.119], [-1.238, 5.972, -11.831], [-6.1, 6.231, -11.866], [-6.201, 11.099, -10.416], [2.216, 2.667, -10.064], [-2.077, 1.431, -9.976], [-3.665, 6.26, -8.588], [-0.251, 6.212, -8.933], [-8.534, 6.2, -8.458], [-8.153, 10.399, -8.587], [0.072, 2.03, -8.618], [-6.104, 6.157, -9.187], [-8.321, 8.33, -7.21], [-4.105, 4.148, -7.363], [-4.127, 8.198, -7.143], [0.018, -0.023, -7.208], [-0.088, 4.19, -7.38], [-10.388, 8.33, -5.862], [-6.152, 4.164, -5.902], [-6.243, 8.3, -5.871], [2.016, 4.173, -5.952], [-2.085, 4.123, -5.923], [-6.233, 10.389, -4.298], [-2.078, 6.233, -4.298], [-6.233, 6.233, -4.298], [-10.389, 10.389, -4.298], [-2.078, 2.078, -4.298], [-8.311, 6.233, -2.695], [0.0, 6.233, -2.695], [-4.156, 6.233, -2.695], [-8.311, 10.389, -2.695], [0.0, 2.078, -2.695], [-8.311, 8.311, -1.348], [-4.156, 4.156, -1.348], [-4.156, 8.311, -1.348], [0.0, 0.0, -1.348], [0.0, 4.156, -1.348], [-10.389, 8.311, 0.0], [-6.233, 4.156, 0.0], [-6.233, 8.311, 0.0], [2.078, 4.156, 0.0], [-2.078, 4.156, 0.0], [-6.233, 10.389, 1.603], [-2.078, 6.233, 1.603], [-6.233, 6.233, 1.603], [-10.389, 10.389, 1.603], [-2.078, 2.078, 1.603], [-8.311, 6.233, 3.206], [0.0, 6.233, 3.206], [-4.156, 6.233, 3.206], [-8.311, 10.389, 3.206], [0.0, 2.078, 3.206], [-8.311, 8.311, 4.554], [-4.156, 4.156, 4.554], [-4.156, 8.311, 4.554], [0.0, 0.0, 4.554], [0.0, 4.156, 4.554], [-10.385, 8.182, 5.894], [-6.215, 4.287, 5.877], [-6.254, 8.344, 5.933], [2.078, 4.086, 5.953], [-2.078, 4.17, 5.873], [-1.997, 6.323, 7.353], [-2.079, 2.096, 7.46], [-10.379, 10.199, 7.51], [-6.449, 6.312, 7.604], [-6.15, 10.35, 7.679], [-4.096, 6.552, 8.816], [-0.028, 2.023, 9.036], [-0.008, 6.283, 9.121], [-8.333, 10.263, 9.173], [-8.364, 6.436, 9.43], [-3.918, 4.454, 9.864], [2.989, 4.122, 10.371], [-3.917, 8.382, 10.469], [0.317, 3.05, 11.228], [-2.077, 3.778, 11.368], [-5.805, 4.351, 11.382], [-8.047, 9.701, 11.522], [-10.969, 8.734, 11.662], [-5.953, 7.541, 11.66], [-0.114, 6.117, 11.647], [-4.098, 7.98, 13.296], [0.119, 1.706, 13.335], [-6.238, 5.796, 13.327], [-0.612, 4.412, 13.31], [-7.561, 11.346, 13.373], [-8.956, 6.556, 13.412], [-2.568, 2.432, 13.375], [-3.441, 5.229, 13.394], [2.188, 3.828, 13.422], [-1.429, 7.262, 13.43], [-6.915, 8.692, 13.482], [-9.53, 9.352, 13.466], [-7.774, 5.392, 15.602], [0.572, 3.307, 15.583], [-1.526, 1.217, 15.61], [-2.946, 6.724, 15.612], [-6.322, 10.267, 15.629], [-2.259, 4.015, 15.606], [-8.494, 8.093, 15.642], [-4.97, 4.703, 15.598], [-0.129, 6.055, 15.592], [-9.169, 10.96, 15.665], [-5.665, 7.463, 15.622], [-11.244, 8.853, 15.649], [-7.985, 9.743, 17.903], [-2.446, 8.365, 17.885], [-1.047, 2.832, 17.868], [1.717, 2.123, 17.876], [-5.223, 9.046, 17.864], [-3.839, 3.495, 17.841], [-10.062, 7.679, 17.888], [-4.532, 6.289, 17.882], [1.023, 4.901, 17.853], [3.814, 4.215, 17.885], [-7.268, 6.98, 17.863], [-1.729, 5.602, 17.843], [-8.866, 6.484, 20.097], [-3.329, 5.093, 20.08], [2.21, 3.714, 20.106], [-7.478, 11.337, 20.133], [-6.105, 5.798, 20.141], [-0.558, 4.419, 20.107], [-6.783, 8.555, 20.123], [-1.252, 7.178, 20.105], [0.123, 1.632, 20.123], [-9.582, 9.256, 20.142], [-4.038, 7.868, 20.129], [-2.647, 2.319, 20.105]]}}, {"contact_face": "(210)", "contact_strains_percent": [5.1, -6.0], "area_angstrom2": 69.1, "formula": "Al16As36In16Ir44Zr16", "electron_barrier_eV": 0.7, "hole_barrier_eV": 0.66, "interface_energy_J_per_m2": 0.53, "rough_electron_barriers_at_the_semiconductors_upper_and_lower_faces_from_the_field_in_its_middle_eV": [1.0, 0.41], "k_mesh": [4, 4, 1], "largest_force_eV_per_angstrom": 0.064, "relaxation_settled": true, "thickest_mixed_layer_angstrom": 0.0, "contact_atoms": 60, "contact_atoms_over_3.6_angstrom_from_the_semiconductors": 34, "structure_from_the_learned_potential": {"lattice_angstrom": [[8.311, 0.0, 0.0], [0.0, 8.311, 0.0], [3.457, -2.474, 38.187]], "species": ["Ir", "Ir", "Ir", "Ir", "Ir", "Ir", "Zr", "Zr", "Ir", "Ir", "Ir", "Ir", "Zr", "Zr", "Ir", "Ir", "As", "As", "As", "As", "In", "In", "In", "In", "As", "As", "As", "As", "Al", "Al", "Al", "Al", "As", "As", "As", "As", "In", "In", "In", "In", "As", "As", "As", "As", "Al", "Al", "Al", "Al", "As", "As", "As", "As", "In", "In", "In", "In", "As", "As", "As", "As", "Al", "Al", "Al", "Al", "As", "As", "As", "As", "In", "In", "In", "In", "As", "As", "As", "As", "Al", "Al", "As", "As", "Al", "Al", "As", "As", "Zr", "Zr", "Ir", "Ir", "Ir", "Ir", "Ir", "Ir", "Ir", "Ir", "Zr", "Zr", "Ir", "Ir", "Ir", "Ir", "Ir", "Ir", "Zr", "Zr", "Ir", "Ir", "Ir", "Ir", "Ir", "Ir", "Zr", "Zr", "Ir", "Ir", "Ir", "Ir", "Ir", "Ir", "Zr", "Zr", "Ir", "Ir", "Ir", "Ir", "Ir", "Ir", "Zr", "Zr"], "cartesian_positions_angstrom": [[0.694, 2.907, -15.714], [4.849, 2.907, -15.714], [2.775, 7.032, -15.612], [6.931, 7.032, -15.612], [6.929, 1.268, -14.791], [2.773, 1.268, -14.791], [4.86, 5.437, -14.734], [0.704, 5.437, -14.734], [6.937, 3.768, -14.068], [2.781, 3.768, -14.068], [4.842, 7.976, -13.839], [0.687, 7.976, -13.839], [4.91, 2.289, -13.08], [0.754, 2.289, -13.08], [2.686, 6.223, -12.907], [6.841, 6.222, -12.906], [6.929, 0.28, -12.408], [2.774, 0.28, -12.408], [3.28, 4.146, -11.746], [7.435, 4.146, -11.746], [1.971, 6.292, -10.335], [6.127, 6.292, -10.335], [2.028, 2.251, -10.181], [6.183, 2.251, -10.181], [8.248, 6.259, -8.668], [4.092, 6.259, -8.668], [4.109, 2.041, -8.567], [8.265, 2.041, -8.567], [0.02, -0.036, -7.236], [0.003, 4.176, -7.273], [4.176, 8.275, -7.236], [4.158, 4.176, -7.273], [6.251, -0.007, -5.904], [6.234, 4.164, -5.926], [2.095, -0.007, -5.904], [2.079, 4.164, -5.926], [6.233, 6.233, -4.298], [6.233, 2.078, -4.298], [2.078, 6.233, -4.298], [2.078, 2.078, -4.298], [0.0, 6.233, -2.695], [0.0, 2.078, -2.695], [4.156, 6.233, -2.695], [4.156, 2.078, -2.695], [0.0, 0.0, -1.348], [0.0, 4.156, -1.348], [4.156, 8.311, -1.348], [4.156, 4.156, -1.348], [6.233, 0.0, 0.0], [6.233, 4.156, 0.0], [2.078, 0.0, 0.0], [2.078, 4.156, 0.0], [6.233, 6.233, 1.603], [6.233, 2.078, 1.603], [2.078, 6.233, 1.603], [2.078, 2.078, 1.603], [0.0, 6.233, 3.206], [0.0, 2.078, 3.206], [4.156, 6.233, 3.206], [4.156, 2.078, 3.206], [0.0, 0.0, 4.554], [0.0, 4.156, 4.554], [4.156, 8.311, 4.554], [4.156, 4.156, 4.554], [6.233, -0.079, 5.878], [6.233, 4.191, 5.932], [2.077, -0.079, 5.878], [2.077, 4.191, 5.932], [2.076, 2.022, 7.398], [6.232, 2.022, 7.398], [2.073, 6.245, 7.638], [6.228, 6.245, 7.638], [4.154, 2.027, 8.968], [8.31, 2.027, 8.968], [8.307, 6.592, 9.256], [4.151, 6.592, 9.256], [4.154, 4.288, 9.869], [8.309, 4.288, 9.869], [6.229, 3.935, 11.382], [2.073, 3.935, 11.382], [8.307, 1.612, 11.383], [4.151, 1.612, 11.383], [6.224, 7.78, 12.155], [2.069, 7.78, 12.155], [4.143, 5.806, 12.678], [8.299, 5.806, 12.678], [2.072, 1.854, 12.651], [6.228, 1.854, 12.651], [4.148, 0.132, 13.541], [8.304, 0.132, 13.541], [2.064, 4.382, 13.76], [6.22, 4.382, 13.76], [6.226, 6.86, 14.521], [2.07, 6.86, 14.521], [8.301, 2.71, 14.508], [4.146, 2.71, 14.508], [2.069, 1.088, 15.363], [6.225, 1.088, 15.362], [4.15, 5.243, 15.395], [8.305, 5.243, 15.395], [6.226, 3.588, 16.321], [2.07, 3.588, 16.321], [4.147, 7.754, 16.289], [8.302, 7.754, 16.289], [4.151, 1.962, 17.145], [8.307, 1.962, 17.145], [6.224, 6.103, 17.203], [2.068, 6.103, 17.203], [6.226, 0.31, 18.058], [2.071, 0.31, 18.058], [4.146, 4.469, 18.09], [8.302, 4.469, 18.09], [4.151, 6.982, 18.96], [8.307, 6.982, 18.96], [6.224, 2.833, 18.951], [2.069, 2.833, 18.951], [6.228, 5.341, 19.867], [2.072, 5.341, 19.867], [4.147, 1.193, 19.81], [8.303, 1.193, 19.81], [4.151, 3.692, 20.77], [8.306, 3.692, 20.77], [6.227, 7.86, 20.723], [2.071, 7.86, 20.723], [6.227, 2.079, 21.571], [2.072, 2.079, 21.571], [4.152, 6.204, 21.64], [8.307, 6.204, 21.64]]}, "structure_relaxed_in_r2scan": {"lattice_angstrom": [[8.311, 0.0, 0.0], [0.0, 8.311, 0.0], [3.451, -2.501, 38.174]], "species": ["Ir", "Ir", "Ir", "Ir", "Ir", "Ir", "Zr", "Zr", "Ir", "Ir", "Ir", "Ir", "Zr", "Zr", "Ir", "Ir", "As", "As", "As", "As", "In", "In", "In", "In", "As", "As", "As", "As", "Al", "Al", "Al", "Al", "As", "As", "As", "As", "In", "In", "In", "In", "As", "As", "As", "As", "Al", "Al", "Al", "Al", "As", "As", "As", "As", "In", "In", "In", "In", "As", "As", "As", "As", "Al", "Al", "Al", "Al", "As", "As", "As", "As", "In", "In", "In", "In", "As", "As", "As", "As", "Al", "Al", "As", "As", "Al", "Al", "As", "As", "Zr", "Zr", "Ir", "Ir", "Ir", "Ir", "Ir", "Ir", "Ir", "Ir", "Zr", "Zr", "Ir", "Ir", "Ir", "Ir", "Ir", "Ir", "Zr", "Zr", "Ir", "Ir", "Ir", "Ir", "Ir", "Ir", "Zr", "Zr", "Ir", "Ir", "Ir", "Ir", "Ir", "Ir", "Zr", "Zr", "Ir", "Ir", "Ir", "Ir", "Ir", "Ir", "Zr", "Zr"], "cartesian_positions_angstrom": [[0.705, 2.898, -15.682], [4.861, 2.898, -15.682], [2.773, 7.05, -15.602], [6.928, 7.05, -15.602], [6.936, 1.272, -14.778], [2.781, 1.272, -14.778], [4.862, 5.441, -14.774], [0.706, 5.441, -14.774], [6.949, 3.778, -14.071], [2.794, 3.778, -14.071], [4.837, 7.959, -13.853], [0.681, 7.959, -13.853], [4.917, 2.278, -13.096], [0.762, 2.278, -13.096], [2.684, 6.224, -12.921], [6.84, 6.224, -12.921], [6.925, 0.294, -12.423], [2.77, 0.294, -12.423], [3.295, 4.142, -11.747], [7.45, 4.142, -11.747], [1.949, 6.28, -10.354], [6.104, 6.28, -10.354], [2.041, 2.262, -10.185], [6.197, 2.262, -10.185], [8.228, 6.257, -8.677], [4.072, 6.257, -8.677], [4.117, 2.04, -8.569], [8.272, 2.04, -8.569], [0.014, -0.037, -7.238], [0.0, 4.174, -7.277], [4.169, 8.274, -7.238], [4.156, 4.174, -7.277], [6.245, -0.008, -5.897], [6.232, 4.164, -5.92], [2.089, -0.008, -5.897], [2.077, 4.164, -5.92], [6.233, 6.233, -4.298], [6.233, 2.078, -4.298], [2.078, 6.233, -4.298], [2.078, 2.078, -4.298], [0.0, 6.233, -2.695], [0.0, 2.078, -2.695], [4.156, 6.233, -2.695], [4.156, 2.078, -2.695], [0.0, 0.0, -1.348], [0.0, 4.156, -1.348], [4.156, 8.311, -1.348], [4.156, 4.156, -1.348], [6.233, 0.0, 0.0], [6.233, 4.156, 0.0], [2.078, 0.0, 0.0], [2.078, 4.156, 0.0], [6.233, 6.233, 1.603], [6.233, 2.078, 1.603], [2.078, 6.233, 1.603], [2.078, 2.078, 1.603], [0.0, 6.233, 3.206], [0.0, 2.078, 3.206], [4.156, 6.233, 3.206], [4.156, 2.078, 3.206], [0.0, 0.0, 4.554], [0.0, 4.156, 4.554], [4.156, 8.311, 4.554], [4.156, 4.156, 4.554], [6.233, -0.058, 5.88], [6.233, 4.214, 5.928], [2.077, -0.058, 5.88], [2.077, 4.214, 5.928], [2.075, 2.05, 7.41], [6.23, 2.05, 7.41], [2.074, 6.271, 7.639], [6.23, 6.271, 7.639], [4.152, 2.04, 8.991], [8.308, 2.04, 8.991], [8.307, 6.592, 9.237], [4.152, 6.592, 9.237], [4.152, 4.304, 9.888], [8.308, 4.304, 9.888], [6.229, 3.947, 11.407], [2.073, 3.947, 11.407], [8.303, 1.61, 11.412], [4.148, 1.61, 11.412], [6.227, 7.76, 12.146], [2.071, 7.76, 12.146], [4.15, 5.818, 12.694], [8.305, 5.818, 12.694], [2.07, 1.844, 12.679], [6.225, 1.844, 12.679], [4.148, 0.141, 13.577], [8.304, 0.141, 13.577], [2.072, 4.362, 13.78], [6.227, 4.362, 13.78], [6.226, 6.852, 14.499], [2.071, 6.852, 14.499], [8.304, 2.702, 14.544], [4.148, 2.702, 14.544], [2.073, 1.068, 15.351], [6.229, 1.068, 15.351], [4.15, 5.24, 15.374], [8.305, 5.24, 15.374], [6.223, 3.565, 16.333], [2.067, 3.565, 16.333], [4.148, 7.747, 16.292], [8.304, 7.747, 16.292], [4.148, 1.951, 17.179], [8.303, 1.951, 17.179], [6.227, 6.1, 17.192], [2.071, 6.1, 17.192], [6.224, 0.3, 18.07], [2.068, 0.3, 18.07], [4.146, 4.462, 18.074], [8.302, 4.462, 18.074], [4.148, 6.966, 18.952], [8.303, 6.966, 18.952], [6.221, 2.818, 18.953], [2.066, 2.818, 18.953], [6.225, 5.329, 19.84], [2.07, 5.329, 19.84], [4.147, 1.168, 19.813], [8.302, 1.168, 19.813], [4.148, 3.676, 20.736], [8.304, 3.676, 20.736], [6.227, 7.84, 20.712], [2.071, 7.84, 20.712], [6.223, 2.06, 21.548], [2.067, 2.06, 21.548], [4.148, 6.18, 21.624], [8.304, 6.18, 21.624]]}}], "notes_on_the_results": {"notes": ["in cell 3 the two interfaces together are rich in the semiconductor's anions, as the search could choose among a face's endings and add atoms; a real contact with fewer to draw on could have another barrier", "the search could add or remove atoms at the chemical potentials given, as if from a reservoir, and the interface energy includes what that gained; had the two crystals been their only source, with pure elements left over or the alloy's proportions shifted, the same cells would give 1.04 J/m², or less if those elements reacted in turn", "along (001) this ordered alloy is a stack of pure planes, and the search tried only three of each face's four endings, so which parent compound's layer meets the contact, and a surplus of up to a plane, may come from that limit or from only a slight preference"]}, "run_times": ["structure search with the learned potential PET-MAD, 7 runs (118 to 192 atoms): 632 to 1,384 s each on 16 vCPUs (AMD EPYC, Intel Xeon).", "r²SCAN relaxation in our DFT code, 3 runs (121 to 158 atoms): 109 to 372 s each on 16 vCPUs (AMD EPYC, Intel Xeon).", "r²SCAN single point in our DFT code (121 atoms): 521 s on 16 vCPUs (AMD EPYC).", "r²SCAN single point in our DFT code (158 atoms): 242 s on 60 vCPUs (Intel Xeon).", "r²SCAN single point in our DFT code (128 atoms): 200 s on 16 vCPUs (Intel Xeon)."]}